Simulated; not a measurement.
{"formula": "CsRbAs2P", "space_group": "Fmmm", "property": "spin–orbit splittings at the band edges", "method": {"name": "r²SCAN with spin–orbit coupling", "program": "dft", "known_error": "In our tests on 11 semiconductors with no atom heavier than tellurium, r²SCAN's split-off energies were typically 5% under the measured ones (in Carrier and Wei, arXiv:cond-mat/0403409), while its gaps are usually too narrow, and its spin splittings have had only one test against measurement (Sakano et al., arXiv:1205.3005)."}, "notes": ["The bands, and so the gap, were made self-consistent with spin–orbit coupling, with no atom moved.", "The crystal has an inversion, which with time reversal keeps every level twofold, so no band's spins are split.", "Coordinates of k are in the reciprocal axes of the conventional cell."], "caution": "The crystal's structure or ground state is in some doubt; see the notes after the results.", "structure": {"cell": {"a": 8.833, "b": 10.144, "c": 15.893}, "sites": [["Cs", "8f", 0.25, 0.25, 0.25], ["Rb", "8h", 0, 0.237, 0], ["As", "16n", 0.2247, 0, 0.4247], ["P", "8i", 0, 0, 0.355]], "relaxed_in": "r²SCAN+rVV10", "starting_structure": "a calculated one from the Open Quantum Materials Database"}, "values": {"r²SCAN_gap_without_the_coupling_eV": 0.74, "r²SCAN_gap_with_the_coupling_eV": 0.73, "valence_top_at": "zone-boundary point k = (0, 1, 0)", "conduction_bottom_at": "near k = (0.25, 1, 0)", "valence_spin_splitting_meV": 0, "valence_spin_splitting_coefficient_α_eV_Å": 0, "conduction_spin_splitting_meV": 0, "conduction_spin_splitting_coefficient_α_eV_Å": 0}, "ground_state": {"method": "r²SCAN+rVV10", "program": "dft", "energy_above_hull_meV_per_atom": 19, "magnetic_order": "none"}, "notes_on_the_results": {"notes": ["Without the coupling, neither edge is a threefold level that lies clear of the other bands, so no split-off energy is given.", "The remaining notes are on the crystal's structure and ground state.", "At its size, the gap in r²SCAN+rVV10 is typically 20 to 40% too narrow, by our tests, and can be under half the real one."]}, "run_times": {"this_property": ["r²SCAN single point, 2 runs (10 atoms): 10 s (32 k-points) and 18 s (128 k-points) on 4 vCPUs (Intel Xeon).", "r²SCAN single point with band energies (10 atoms, 75 k-points, bands at 72 k-points): 10 s on 16 vCPUs (Intel Xeon).", "r²SCAN single point with band energies (10 atoms, 75 k-points, bands at 16 k-points): 9 s on 4 vCPUs (Intel Xeon).", "r²SCAN+SOC single point with band energies (10 atoms, 45 k-points, with a search for the band edges over many further k-points): 14 s on 16 vCPUs (Intel Xeon).", "Together these used 8.9 vCPU-minutes."]}}